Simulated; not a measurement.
{"material": "amorphous SiO₂/largely crystalline HfO₂ with an oxide layer of 50% Al and 50% Zr", "family": "dipole layers between amorphous silica and largely crystalline hafnia", "design": {"dopant": "Al", "codopant": "Zr", "share": 50}, "added_cations_1e14_per_cm2": {"Al": 3.63, "Zr": 3.63}, "method": "Learned potentials made this structure. NEP89 quenched the two films, and PET-MAD relaxed them, and then, with every mass set to 25 u, melted the middle of the stack at 5000 K, held it at 3200 K for 4.5 ps, cooled it to 1400 K in 9 ps and then to 100 K, and relaxed it. r²SCAN at 500 eV (PAW, Γ point, dipole correction) then relaxed it for up to 12 steps, towards 0.12 eV/Å. Atoms tagged 0 stayed where the potentials put them, and those tagged 2 moved as one body. The undoped stacks' and crystalline oxides' values were calculated beforehand in the DFT code, with the same PAW files. A threshold shift is the vacuum step of a blank, which is the same stack with a layer of HfO₂, less this stack's.", "check_against_measurements": "This method missed its check: for six elements, differences between mean shifts were 0.32 V off, where 0.25 was allowed and predicting no change gives 0.44. That supports a large change's direction, and not its size. The other quantities are unchecked. Measured with Al alone, in other stacks: +40 mV for each 10¹⁴/cm² (Suarez-Segovia et al., IEEE Electron Device Letters), and +0.12 V for 0.56 nm of its oxide (Zheng et al., IEEE Transactions on Electron Devices, 2022). No measured shift was compared for Zr.", "limits": "There is no silicon channel, gate metal or fixed charge, and the layer was put at the interface by hand. The potentials have no explicit long-range electrostatics. PET-MAD's energies favour large dipoles more than r²SCAN's do, so it probably exaggerates differences between layers. The slab's free faces can set its gap. The melt's height is fixed by an assumed volume for each oxide, which the added thickness mostly repeats.", "note": "This is one small glass. Its step scatters from glass to glass by 0.6 to 1.2 V, depending on the layer, so only the mean of many is a prediction. A state's shares are as the DFT code divides it among the atoms, and another division would give other shares.", "zero_of_the_shifts": "The blank only adds HfO₂ to HfO₂, which should shift nothing, yet its vacuum step lies 0.26 ± 0.05 V from that of the stack with no layer, for an unknown cause. So the zero of these shifts is unsure by about that much, and those from the blank were mostly more negative than the measured ones.", "threshold_shift_of_all_cells_V": {"mean": 0.092, "standard_error": 0.076, "cells": 128, "mean_from_the_stack_with_no_layer": 0.357}, "r2SCAN": {"vacuum_step_hafnia_less_silica_eV": -0.382, "slab_gap_eV": 3.86, "highest_filled_state_shares": {"O": 0.94, "Si": 0.0, "Hf": 0.05, "Zr": 0.0, "Al": 0.0}, "lowest_empty_state_shares": {"O": 0.6, "Si": 0.36, "Hf": 0.01, "Zr": 0.03, "Al": 0.0}, "threshold_shift_V": -0.392, "largest_force_left_eV_per_angstrom": 0.116, "dopants": {"Al": {"effective_coordination_number": 4.16, "oxygen_bond_angstrom": 1.781, "share_of_its_oxygens_on_Si": 0.25, "share_of_its_oxygens_on_Hf": 0.62}, "Zr": {"effective_coordination_number": 5.03, "oxygen_bond_angstrom": 2.058, "share_of_its_oxygens_on_Si": 0.33, "share_of_its_oxygens_on_Hf": 0.57}}, "Si_O_Si_bridges": 41, "oxygens_on_one_Si": 12, "O_O_bonds": 0}, "structure_from_the_learned_potentials": {"cell_angstrom": [10.5, 10.5, 29.0], "elements": "O O O O O O Si O O O O Si O Si O O O O O O Si Si O O O Si O O Si Si O O Si O O O Si Si O O O Si O Si O Si O O O O O Si Si Si O O Si Si O Si O Si O Si O O O Si O O O Si O O O Hf O O O Hf Hf Hf O O O Hf Hf O O O O O O O O O O O Hf O O Hf O Hf O Hf O O Hf Hf O O Hf O O Hf Hf Hf O O O O O Hf Hf Hf O O O O O O Hf O O O Hf Hf O O Hf Hf O O O Zr Zr O O O O O Al Zr O O O O Al O O Zr Al O Al O", "tags": "1000110101101101010001000110101111010011010010111001100011011011001000101211222212112122121222211111122121122121211221122221211112122112111222121111111111111111111111", "positions_angstrom": [[5.611, 7.208, 17.961], [0.661, 9.747, 8.224], [6.392, 0.08, 5.96], [7.056, 6.276, 7.849], [10.066, 0.471, 11.148], [6.535, 4.398, 9.722], [3.548, 4.322, 8.471], [0.658, 0.407, 13.569], [1.014, 5.761, 5.601], [2.971, 8.23, 7.668], [5.069, 8.24, 12.714], [2.032, 4.522, 5.9], [5.753, 6.072, 11.488], [6.448, 9.608, 9.971], [0.21, 8.219, 6.106], [8.789, 2.143, 9.511], [8.786, 9.761, 6.949], [2.069, 4.659, 12.436], [6.623, 9.384, 8.374], [3.448, 2.837, 9.118], [7.683, 5.137, 8.78], [3.323, 10.224, 10.624], [4.848, 4.446, 7.502], [6.923, 8.059, 6.024], [3.56, 4.6, 5.248], [10.376, 5.9, 9.53], [3.956, 5.194, 9.768], [0.083, 6.417, 8.013], [2.124, 9.134, 8.536], [8.781, 2.547, 7.974], [6.833, 8.263, 10.749], [3.947, 6.181, 14.077], [1.43, 7.861, 11.434], [3.055, 8.847, 14.143], [0.452, 0.403, 5.846], [0.773, 2.562, 11.872], [10.4, 6.648, 6.403], [6.131, 1.59, 6.527], [0.631, 4.562, 10.092], [4.283, 4.312, 19.881], [1.228, 3.154, 5.451], [0.733, 4.176, 11.701], [7.602, 1.926, 7.086], [0.953, 1.858, 6.412], [0.571, 7.086, 10.368], [5.069, 4.354, 5.895], [8.779, 5.798, 9.795], [4.905, 10.033, 10.545], [8.138, 2.174, 12.045], [2.431, 1.623, 7.022], [10.278, 2.245, 7.466], [0.826, 0.98, 12.082], [8.636, 1.25, 10.842], [3.51, 1.493, 8.214], [5.62, 2.829, 5.575], [5.017, 1.381, 7.68], [6.291, 7.45, 12.026], [5.253, 4.779, 10.703], [8.871, 6.285, 5.916], [3.71, 7.615, 13.351], [2.263, 8.934, 10.277], [7.275, 6.494, 6.258], [7.415, 7.164, 13.149], [7.635, 7.817, 14.603], [2.263, 4.556, 7.512], [8.531, 4.134, 7.842], [7.447, 0.224, 10.49], [10.399, 9.663, 6.779], [6.222, 5.468, 5.503], [3.064, 0.186, 9.023], [0.484, 8.511, 12.489], [7.186, 9.444, 6.838], [5.932, 10.14, 18.008], [4.16, 10.31, 23.739], [6.784, 2.285, 16.792], [9.159, 8.163, 19.7], [9.396, 2.664, 21.738], [7.656, 7.87, 23.694], [7.662, 10.313, 23.742], [5.907, 3.911, 23.322], [3.919, 0.25, 18.446], [7.659, 1.253, 22.217], [8.874, 8.892, 14.44], [7.941, 1.748, 19.726], [4.158, 2.617, 23.689], [9.372, 8.666, 16.61], [4.162, 6.498, 22.216], [9.409, 0.134, 21.928], [4.108, 1.444, 20.057], [4.157, 5.061, 23.747], [8.624, 10.468, 16.594], [2.402, 2.657, 21.736], [0.662, 5.057, 23.752], [9.404, 7.911, 21.736], [5.911, 0.134, 21.924], [8.965, 4.709, 18.703], [9.591, 2.664, 14.574], [6.157, 4.894, 17.249], [0.659, 0.615, 18.31], [7.697, 8.274, 17.912], [2.141, 9.611, 18.396], [5.912, 9.162, 23.314], [5.905, 2.661, 21.734], [0.464, 2.701, 15.876], [7.657, 5.062, 23.751], [9.516, 2.994, 19.64], [2.474, 6.434, 18.181], [0.652, 2.615, 23.692], [9.406, 3.912, 23.326], [6.072, 8.39, 19.71], [5.911, 5.382, 21.932], [2.381, 1.702, 18.289], [7.659, 6.501, 22.222], [3.421, 3.849, 17.533], [9.83, 2.133, 17.781], [2.413, 9.159, 23.314], [0.663, 6.495, 22.219], [7.558, 0.955, 17.883], [9.744, 6.998, 17.902], [2.418, 7.906, 21.73], [7.652, 2.619, 23.694], [4.166, 7.868, 23.687], [9.411, 5.385, 21.939], [2.819, 3.054, 19.699], [4.159, 1.248, 22.214], [0.586, 5.524, 18.28], [0.66, 7.064, 20.062], [0.471, 1.457, 20.126], [0.951, 4.041, 19.593], [0.668, 7.866, 23.686], [4.759, 3.428, 15.141], [2.411, 5.379, 21.929], [9.41, 9.164, 23.319], [3.796, 0.951, 16.354], [7.578, 6.732, 19.943], [0.66, 10.306, 23.745], [4.36, 5.469, 18.334], [2.575, 7.931, 19.612], [4.217, 9.263, 19.809], [2.407, 0.131, 21.926], [0.658, 1.247, 22.219], [2.408, 3.911, 23.322], [4.216, 6.806, 20.072], [5.912, 7.91, 21.73], [2.266, 3.069, 14.942], [3.648, 4.279, 13.557], [8.532, 3.645, 13.318], [4.788, 3.807, 11.925], [8.272, 6.882, 15.797], [10.066, 9.459, 18.504], [2.426, 0.576, 11.618], [7.23, 4.318, 14.567], [5.716, 8.664, 16.861], [7.696, 6.141, 17.803], [0.674, 8.801, 15.567], [7.687, 9.421, 20.2], [2.762, 7.268, 12.059], [3.968, 8.923, 16.839], [6.324, 3.705, 15.909], [0.489, 4.52, 16.638], [1.071, 0.785, 16.302], [2.566, 9.812, 15.798], [3.519, 2.7, 16.176], [6.341, 8.507, 15.261], [0.034, 9.298, 13.95], [9.912, 4.772, 12.416]]}, "structure_after_r2SCAN": {"cell_angstrom": [10.5, 10.5, 29.0], "elements": "O O O O O O Si O O O O Si O Si O O O O O O Si Si O O O Si O O Si Si O O Si O O O Si Si O O O Si O Si O Si O O O O O Si Si Si O O Si Si O Si O Si O Si O O O Si O O O Si O O O Hf O O O Hf Hf Hf O O O Hf Hf O O O O O O O O O O O Hf O O Hf O Hf O Hf O O Hf Hf O O Hf O O Hf Hf Hf O O O O O Hf Hf Hf O O O O O O Hf O O O Hf Hf O O Hf Hf O O O Zr Zr O O O O O Al Zr O O O O Al O O Zr Al O Al O", "tags": "1000110101101101010001000110101111010011010010111001100011011011001000101211222212112122121222211111122121122121211221122221211112122112111222121111111111111111111111", "positions_angstrom": [[6.029, 7.639, 17.844], [0.661, 9.747, 8.224], [6.392, 0.08, 5.96], [7.056, 6.276, 7.849], [10.194, 0.533, 11.096], [6.547, 4.403, 9.722], [3.548, 4.322, 8.471], [0.859, 0.544, 13.495], [1.014, 5.761, 5.601], [2.952, 8.242, 7.631], [5.218, 8.257, 12.699], [2.032, 4.522, 5.9], [5.884, 6.005, 11.598], [6.515, 9.575, 9.978], [0.21, 8.219, 6.106], [8.759, 2.111, 9.5], [8.786, 9.761, 6.949], [2.166, 4.769, 12.454], [6.623, 9.384, 8.374], [3.448, 2.837, 9.118], [7.683, 5.137, 8.78], [3.401, 10.216, 10.599], [4.848, 4.446, 7.502], [6.923, 8.059, 6.024], [3.56, 4.6, 5.248], [10.407, 5.92, 9.539], [3.996, 5.198, 9.77], [0.083, 6.417, 8.013], [2.134, 9.144, 8.528], [8.781, 2.547, 7.974], [6.856, 8.172, 10.663], [4.006, 6.34, 14.128], [1.54, 7.866, 11.404], [3.205, 9.049, 14.024], [0.452, 0.403, 5.846], [0.932, 2.645, 11.768], [10.4, 6.648, 6.403], [6.131, 1.59, 6.527], [0.734, 4.615, 10.059], [4.62, 4.814, 19.838], [1.228, 3.154, 5.451], [0.864, 4.258, 11.68], [7.602, 1.926, 7.086], [0.953, 1.858, 6.412], [0.622, 7.108, 10.368], [5.069, 4.354, 5.895], [8.807, 5.786, 9.784], [4.975, 10.029, 10.516], [8.254, 2.153, 12.067], [2.431, 1.623, 7.022], [10.278, 2.245, 7.466], [0.961, 1.076, 12.0], [8.711, 1.229, 10.851], [3.51, 1.493, 8.214], [5.62, 2.829, 5.575], [5.017, 1.381, 7.68], [6.421, 7.435, 12.027], [5.285, 4.783, 10.734], [8.871, 6.285, 5.916], [3.819, 7.734, 13.332], [2.322, 8.94, 10.252], [7.275, 6.494, 6.258], [7.62, 7.309, 13.104], [7.908, 8.045, 14.516], [2.263, 4.556, 7.512], [8.531, 4.134, 7.842], [7.566, 0.126, 10.547], [10.399, 9.663, 6.779], [6.222, 5.468, 5.503], [3.064, 0.186, 9.023], [0.632, 8.563, 12.454], [7.186, 9.444, 6.838], [6.275, 10.465, 17.842], [4.64, 10.923, 23.616], [6.948, 2.592, 17.035], [9.623, 8.652, 19.562], [9.877, 3.276, 21.614], [8.137, 8.482, 23.57], [8.143, 10.925, 23.618], [6.388, 4.524, 23.198], [4.346, 0.716, 18.299], [8.139, 1.865, 22.093], [9.133, 9.132, 14.329], [8.414, 2.253, 19.729], [4.638, 3.23, 23.565], [9.618, 9.16, 16.492], [4.643, 7.11, 22.092], [9.89, 0.746, 21.804], [4.466, 1.961, 19.852], [4.637, 5.673, 23.624], [8.851, 10.936, 16.446], [2.883, 3.27, 21.613], [1.143, 5.67, 23.628], [9.885, 8.524, 21.612], [6.392, 0.747, 21.801], [9.347, 5.182, 18.588], [9.876, 2.868, 14.457], [6.52, 5.279, 17.226], [1.094, 1.087, 18.222], [8.113, 8.689, 17.818], [2.549, 10.141, 18.357], [6.392, 9.775, 23.19], [6.386, 3.273, 21.61], [0.662, 3.051, 15.834], [8.138, 5.674, 23.628], [9.951, 3.523, 19.532], [2.893, 6.949, 18.07], [1.133, 3.228, 23.568], [9.887, 4.524, 23.202], [6.517, 8.894, 19.552], [6.391, 5.994, 21.808], [2.8, 2.287, 17.934], [8.14, 7.113, 22.098], [3.728, 4.413, 17.473], [10.178, 2.543, 17.704], [2.894, 9.772, 23.191], [1.144, 7.107, 22.095], [7.944, 1.264, 17.975], [10.157, 7.48, 17.786], [2.899, 8.519, 21.606], [8.132, 3.231, 23.571], [4.647, 8.48, 23.564], [9.891, 5.997, 21.816], [3.179, 3.563, 19.532], [4.64, 1.861, 22.09], [1.038, 6.031, 18.075], [1.103, 7.651, 19.932], [1.056, 2.065, 19.978], [1.345, 4.614, 19.445], [1.148, 8.478, 23.562], [4.958, 3.702, 15.228], [2.891, 5.992, 21.805], [9.891, 9.776, 23.196], [4.113, 1.231, 16.199], [8.045, 7.286, 19.87], [1.141, 10.919, 23.621], [4.764, 5.936, 18.273], [3.031, 8.438, 19.501], [4.657, 9.773, 19.679], [2.888, 0.744, 21.802], [1.139, 1.86, 22.095], [2.889, 4.523, 23.198], [4.677, 7.331, 19.957], [6.392, 8.522, 21.606], [2.497, 3.329, 14.961], [3.773, 4.412, 13.623], [8.642, 3.712, 13.27], [4.817, 3.796, 11.93], [8.545, 7.149, 15.725], [10.4, 10.019, 18.328], [2.545, 0.633, 11.554], [7.462, 4.402, 14.617], [5.965, 9.031, 16.697], [8.087, 6.559, 17.714], [0.956, 9.099, 15.516], [8.123, 10.03, 19.9], [2.903, 7.333, 12.022], [4.225, 9.213, 16.704], [6.528, 3.951, 16.012], [0.812, 4.914, 16.514], [1.351, 1.125, 16.206], [2.842, 10.138, 15.678], [3.681, 3.007, 16.307], [6.644, 8.811, 15.138], [0.317, 9.435, 13.882], [10.003, 4.834, 12.338]]}, "run_times": ["melt and quench of 2 cells with the learned potential PET-MAD, 64 runs (166 atoms): 2,160 to 4,729 s each on 4 vCPUs (Intel Xeon).", "r²SCAN relaxation, 128 runs (166 atoms): 83 to 837 s each on 16 vCPUs (AMD EPYC, Intel Xeon).", "HSE06 single point, 4 runs (166 atoms): 379 to 714 s each on 16 vCPUs (AMD EPYC, Intel Xeon)."]}